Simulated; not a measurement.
{"formula": "Ni4Pt5", "space_group": "C2/m", "property": "band gap", "method": {"name": "HSE06, without phonons or spin–orbit coupling", "program": "dft", "known_error": "In our tests HSE06 closed several narrow gaps, of up to 0.3 eV, and an optical one of 0.75 eV. A zero can also be false where the real crystal has a lower symmetry."}, "notes": ["The remaining notes are on the crystal's structure and ground state.", "r²SCAN can give a metal moments that are too large, or that the real one lacks, and can choose the wrong order."], "values": {"band_gap_eV": 0.0}, "structure": {"cell": {"a": 8.441, "b": 3.76, "c": 8.034, "beta": 108.33}, "sites": [["Ni", "4i", 0.3346, 0, 0.1117], ["Ni", "4i", 0.3363, 0, 0.4435], ["Pt", "2a", 0, 0, 0], ["Pt", "4i", 0.0083, 0, 0.3397], ["Pt", "4i", 0.3227, 0, 0.7762]], "relaxed_in": "r²SCAN", "starting_structure": "a calculated one from the Alexandria database"}, "ground_state": {"method": "r²SCAN", "program": "dft", "energy_above_hull_meV_per_atom": 39, "band_gap_eV": 0.0, "band_gap_with_spin_orbit_eV": 0.0, "magnetic_order": "ferromagnetic"}, "notes_on_the_results": {"notes": ["Neither spin has a gap at the Fermi level in HSE06.", "HSE06's result is from a start with a U on the d or f orbitals (but none in the result), which ends 5 meV per atom below the usual start, with no atom moved."]}, "run_times": {"this_property": ["HSE06 single point with band energies, 2 runs (9 atoms, 144 k-points, bands at 15 k-points, spin-polarised): 18 min each on 16 vCPUs (AMD EPYC).", "HSE06 single point (9 atoms, 144 k-points, spin-polarised): 13 min on 16 vCPUs (Intel Xeon).", "Together these used 13 vCPU-hours."]}}